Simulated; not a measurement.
{"formula": "YCrF6", "space_group": "C2/m", "property": "band gap", "method": {"name": "HSE06, without phonons or spin–orbit coupling", "program": "dft", "known_error": "In our tests on 44 magnetic insulators of 3d metals, HSE06 missed the measured gap, mostly an edge of absorption, by 0.7 eV on average, and was usually too wide."}, "notes": ["The least direct gap is taken within one spin.", "Excitations within a partly filled d shell can absorb light far below this gap.", "Coordinates of k are in the reciprocal axes of the conventional cell.", "The remaining notes are on the crystal's structure and ground state.", "r²SCAN+U+rVV10 can choose the wrong magnetic order, or give one to a crystal that really has none."], "caution": "The crystal's structure or ground state is in some doubt; see the notes after the results.", "values": {"band_gap_eV": 5.79, "gap_type": "indirect, but nearly direct", "valence_top_at": "zone-boundary point k = (0.5, 0.5, −0.5)", "conduction_bottom_at": "Γ", "least_direct_gap_eV": 5.8, "least_direct_gap_at": "zone-boundary point k = (0.5, 0.5, −0.5)", "sizes_of_the_largest_moments_within_atomic_spheres_μB": {"Cr": 2.41}}, "structure": {"cell": {"a": 5.296, "b": 7.788, "c": 5.03, "beta": 101.4}, "sites": [["Y", "2a", 0, 0, 0], ["Cr", "2d", 0, 0.5, 0.5], ["F", "4i", 0.2262, 0, 0.6901], ["F", "8j", 0.1884, 0.3395, 0.755]], "relaxed_in": "r²SCAN+U+rVV10 (U = 1 eV on Cr)", "starting_structure": "a calculated one from the Alexandria database"}, "ground_state": {"method": "r²SCAN+U+rVV10", "program": "dft", "energy_above_hull_meV_per_atom": 117, "band_gap_eV": 4.02, "magnetic_order": "ferromagnetic", "kind_of_order_is_decided_in_this_method": false}, "notes_on_the_results": {"notes": ["Both edges belong to the majority spin.", "The remaining notes are on the crystal's structure and ground state.", "Another structure of this formula, one from OQMD in space group Fm-3m, lies 33 meV per atom below the crystal.", "The magnetic order is undecided, since the lowest states are too close to rank with confidence.", "The gap depends on the order: in r²SCAN+U+rVV10 and on the same k-points, another state, with opposed spins and no net moment, has a gap that is 0.19 eV wider."]}, "run_times": {"this_property": ["HSE06 single point with band energies (8 atoms, 63 k-points, bands at 6 k-points, spin-polarised): 14 s on 16 vCPUs (AMD EPYC)."]}}